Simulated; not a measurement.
{"formula": "La2Cu3Zn4Ga", "space_group": "P-4m2", "property": "optical response and colour of a metal", "method": {"name": "r²SCAN", "program": "dft", "known_error": "In our tests on 21 metals, its reflectance near 633 nm missed the measured one by 4 percentage points in the median, but by 19 to 28 in copper, TiN and AuAl₂, and in an earlier test by 38 in VN."}, "notes": ["The spectrum is that of independent particles, without local fields or spin–orbit coupling. The free electrons' damping isn't calculated, but taken as 0.1 eV. The transitions between bands are smeared by 0.1 eV, and their lifetimes, which would smooth peaks and dips, are left out.", "A reflectance is a flat surface's at normal incidence, and the colour is that of its mirror reflection in daylight. They and ε are means over polarisations. The film is free-standing and has that mean ε, and the sunlight is AM1.5G. The sphere is far smaller than the wavelength, and a value for a range is a mean over photon energy.", "r²SCAN puts the filled d bands of Cu too high, so any transitions from them begin too low, in a true metal by some tenths of an eV. r²SCAN misplaces the f levels of La, so the transitions from or to them are unreliable.", "The lowest plasmon is taken as the first energy at which ε₁ rises through zero with an ε₂ under 2, or under 5 if that zero is sharp. The strongest peak of energy loss can lie far higher. Over 8 eV ε₁ often grazes zero, so the plasmon can be many eV wide, and another zero could have counted. Its energy hasn't been tested against measurement."], "structure": {"cell": {"a": 4.304, "c": 9.992}, "sites": [["La", "2g", 0, 0.5, 0.248], ["Cu", "1a", 0, 0, 0], ["Cu", "2g", 0, 0.5, 0.6218], ["Zn", "1c", 0.5, 0.5, 0.5], ["Zn", "1d", 0, 0, 0.5], ["Zn", "2g", 0, 0.5, 0.867], ["Ga", "1b", 0.5, 0.5, 0]], "relaxed_in": "r²SCAN", "starting_structure": "a calculated one from the Alexandria database"}, "values": {"unscreened_plasma_energy_of_free_electrons_eV": 3.71, "least_unscreened_plasma_energy_over_polarisations_eV": 2.52, "polarisation_of_plasmon_and_onset": "across c", "lowest_plasmon_eV": 12.62, "interband_onset_eV": null, "reflectance_percent": {"450 nm": 58, "550 nm": 59, "633 nm": 68, "650 nm": 68}, "permittivity_at_633_nm": {"ε1": -12, "ε2": 16}, "interband_ε2": {"0.5 eV": 125, "0.75 eV": 57, "1 eV": 44, "1.25 eV": 32, "1.5 eV": 24, "2 eV": 15, "3 eV": 7.4, "5 eV": 7.1}, "plasmonic_quality_−ε1/ε2_at_633_nm": 0.7, "colour_CIELAB": {"L*": 83, "a*": 4, "b*": 3, "C*": 5}, "sunlight_absorbed_by_an_opaque_piece_percent": 32, "daylight_through_a_10_nm_film_percent": 30, "width_of_hyperbolic_range_eV": 0.0, "absorption_of_a_small_sphere_in_water_um2_per_um3": {"400 to 700 nm": 23, "700 to 1350 nm": 4.2}, "mean_interband_ε2_from_800_to_2500_nm": 49}, "ground_state": {"method": "r²SCAN", "program": "dft", "energy_above_hull_meV_per_atom": 72, "magnetic_order": "none"}, "notes_on_the_results": {"notes": ["The free electrons' plasma energy is 3.71 eV (4.2 across c and 2.5 along c). The plasmon is given for light polarised across c, where the crystal conducts best. With the transitions between bands, the lowest plasmon lies at 12.62 eV, where that polarisation's ε₁ rises through zero and ε₂, with the free electrons' part, is 0.61.", "Up to 8 eV, the mean ε₂ of the transitions between bands has a local peak of 8.9 at 4.3 eV. For light polarised across c, the ε₂ of the transitions between bands is already over 1 at 0.3 eV, the lowest energy that is looked at, so no onset is given. A clear window, in which it stays under 1 just above the plasmon, is looked for only where the plasmon lies under 5 eV.", "At 633 nm, depending on the polarisation, it reflects 67% across c and 70% along c, a contrast of 4 points by the unrounded values.", "Between 0.5 and 5 eV, a small sphere of it in water absorbs with its most prominent peak at 3.17 eV, where its cross-section for each volume is 48 μm² per μm³ and ε is −2.2 + 6.3i for the polarisation that absorbs most. By 5 eV that cross-section has risen further, to 74. The sphere's plasmon needs ε₁ near −3.5 and a small ε₂.", "From 0.3 eV, the lowest energy that is looked at, to 0.40 eV, ε₁ is negative for one polarisation and positive for another. But to count as hyperbolic it has to be larger in size than ε₂ in both, and no such range is 0.05 eV wide. Within that stretch it comes nearest at 0.30 eV, where ε is −141 + 274i across c and 53 + 249i along c."]}, "run_times": {"this_property": ["r²SCAN single point with independent-particle optics (10 atoms, 294 k-points, 147-point k-mesh for the optics, 153 bands, k·p interpolation between the k-points): 1.8 min on 4 vCPUs (AMD EPYC)."]}}